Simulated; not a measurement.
{"formula": "Na4HgP2", "space_group": "R-3m", "property": "point defect", "of": {"defect": "interstitial Na"}, "method": {"name": "r²SCAN+rVV10 supercell at one k-point, searched from several starting structures in PBEsol, corrected for its size, and set against HSE06's band edges", "program": "VASP 6.6.1, with our DFT code for the band edges and the permittivity, and pydefect 0.10.1 for the correction"}, "notes": ["Charges from +1 to −1 were calculated, in a supercell of 56 atoms whose images lie 9.9 Å apart. There, at one mean-value k-point, away from Γ, VASP relaxed seven defect structures with PBEsol, and then, with r²SCAN+rVV10, the best at each charge that the defect held. A relaxation stops, often at its first step in the second functional, once it is predicted to gain under 4 meV more in the first or 8 meV in the second, and that gain is counted. One that runs out of steps may have up to 50 meV left. The size correction (after Kumagai and Oba) uses a static permittivity of 6.9 to 11.9 by axis.", "Only its likeliest places were calculated, so a lower one may have been missed. Only the nearest neighbours are listed, so longer bonds may be left out.", "The remaining notes are on the crystal's structure and ground state.", "Without spin–orbit coupling, a narrow gap in r²SCAN+rVV10 of a compound of Sb, Te, Hg or Tl can be too wide as well as too narrow."], "caution": "Some of these results are doubtful; see the notes after them.", "values": {"host_band_gap_eV": 1.58, "stable_charges": [1, 0], "further_charges_may_be_stable": true, "transition_levels": [{"charges": "+1/0", "above_valence_band_eV": null, "below_conduction_band_eV": null}], "formation_energy_with_fermi_level_at_valence_band_top_eV": {"+1": -0.65, "0": null}, "formation_energy_with_fermi_level_in_mid_gap_eV": 0.14, "growth_for_these_energies": {"favours_the_defect": "most", "chemical_potentials_from_elements_at_0_K_eV": {"Na": -0.38}, "in_equilibrium_with": ["solid NaHg₂ from the Materials Project", "solid Na₃P from the Materials Project"]}, "opposite_growth": {"chemical_potentials_from_elements_at_0_K_eV": {"Na": -0.48}, "in_equilibrium_with": ["solid NaHg₂ from the Materials Project", "solid Na₅P₄ (structure by analogy)"], "adds_to_formation_energy_eV": 0.09}}, "structure": {"cell": {"a": 4.949, "c": 25.442}, "sites": [["Na", "6c", 0, 0, 0.2066], ["Na", "6c", 0, 0, 0.4019], ["Hg", "3a", 0, 0, 0], ["P", "6c", 0, 0, 0.0937]], "relaxed_in": "r²SCAN+rVV10", "starting_structure": "a measured one from the Crystallography Open Database"}, "ground_state": {"method": "r²SCAN+rVV10", "program": "our DFT code", "energy_above_hull_meV_per_atom": 0, "magnetic_order": "none"}, "notes_on_the_results": {"notes": ["Aligned by the mean electrostatic potential, HSE06's valence-band top lies 0.25 eV below r²SCAN+rVV10's, and its conduction-band bottom 0.16 eV above r²SCAN+rVV10's, whose gap is 1.17 eV with the supercell's settings. These values leave out spin–orbit coupling, which narrows the ground state's gap by 0.06 eV. Unless it is said below, a deep level stays put while those edges move, so its depth changes by that edge's shift.", "The level (+1/0) isn't settled: at a charge of 0, the search for a trapped electron found only one that has at most a quarter of its orbital on any one atom, and whose depth this method can't give. Such a carrier can still be a small polaron that one atom shares with its neighbours. By r²SCAN or r²SCAN+rVV10, with the self-interaction taken out, most that we examined had over two thirds of their orbital on seven atoms. It isn't known whether the defect can turn negative.", "At a charge of +1, it has 8 Na at 3.00 to 3.17 Å and 6 P at 3.29 to 3.36 Å.", "From its element at 0 K, whatever else that would form, it costs 0.38 eV less.", "These further numbers aren't settled. A state at a charge of 0 isn't counted, since a carrier might trap itself more deeply. If it is counted, then by r²SCAN+rVV10's own states, at +1, 0 and −1, (+1/0) lies 0.10 eV inside the conduction band. At a charge of 0 the search for a trapped electron found one that is bound by 0.41 eV, but only 19% of it lies on its leading atom. The distortion that traps the electron costs 0.28 eV, so that its light would peak at 0.89 eV.", "These numbers aren't settled, and are only for information. With the Fermi level at the valence-band top, the formation energy came out at 0.77 eV or less at a charge of 0 and 3.22 eV at −1. A bound isn't a run's energy, but that of the next charge with a weakly bound carrier added.", "With the Fermi level less than 0.65 eV above the valence-band top its energy is below zero, so it would form until it had pushed the Fermi level back."], "on_the_method": {"known_error": "This sort of defect wasn't checked systematically, but donors' levels deeper than 0.1 eV were 0.4 eV from measured ones on average, and anion vacancies' 0.6 eV; formation energies were 0.5 eV off for Schottky and Frenkel pairs, nearly all in halides, and a like calculation of neutral oxygen vacancies was 0.8 eV off."}}, "run_times": {"this_property": ["Our DFT code, r²SCAN single point, 2 runs (7 atoms): 5 s (50 k-points) and 8 s (256 k-points) on 4 vCPUs (AMD EPYC).", "Our DFT code, r²SCAN single point with band energies, 4 runs (7 atoms, 50 k-points): from 6 s (bands at 19 k-points) to 8 s (bands at 56 k-points) on 4 vCPUs (AMD EPYC), summing to 28 s.", "Our DFT code, HSE06 single point with band energies (7 atoms, 108 k-points, bands at 3 k-points): 36 s on 16 vCPUs (Intel Xeon).", "Our DFT code, r²SCAN single point with band energies (7 atoms, 108 k-points, bands at 4 k-points): 7 s on 4 vCPUs (Intel Xeon).", "Our DFT code, r²SCAN DFPT Γ-point phonons, permittivity and Born charges with their ground state (7 atoms, 108 k-points, further k-points of its own for the field's response): 50 s on 16 vCPUs (Intel Xeon).", "pydefect, finite-size charge corrections, 12 runs: 2 to 4 s each on 4 vCPUs (AMD EPYC), summing to 30 s.", "Its runs, timed or not, include those on the perfect crystal, and any on an element, but not those behind its hull of competing phases."]}}